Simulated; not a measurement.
{"formula": "CaSc2Pd4Ge4", "space_group": "Immm", "property": "orbital make-up of the electronic states", "method": {"name": "r²SCAN, with Löwdin's projections of the states", "program": "our DFT code", "known_error": "In our tests on 61 crystals, our DFT code and VASP agreed within 0.05 eV on a centre and 1 point on a share nine times in ten, but another choice of orbitals often changes a share by 10 to 60% of itself, and typically moves a centre by 0.1 eV, or by 0.3 for an early metal's d and 0.7 for a metal's p."}, "notes": ["Our DFT code projects the states on free atoms' orbitals, made orthogonal by Löwdin's method, and our own script averages over energy, so counts and shares are approximate.", "A shell's centre is the mean energy of the middle 80% of its filled states, over all its element's atoms, and its marks are the means around their 10% and 90% points. Its count includes its share of the bonds, so a formally empty shell has one too.", "Energies are from the Fermi level, and states are counted down to −12 eV, or −17 for Sc 3d, Ge 4s and Ge 4p. A shell may have gaps between its marks, so its centre is a mean and needn't be a level. Weight in a distant band can pull a mark far out, and the centre too.", "Densities of states are of both spins, and are converged to about 5%, except beside narrow peaks and in dips. Those at the Fermi level are averaged over about 0.1 eV, so beside a steep edge they take in its tail.", "The rest of the states lies in shells that aren't named, such as most elements' outer s, or in no orbital, as between the atoms. Most metals' empty p shells aren't projected on, so their neighbours' counts and shares take in part of that weight.", "The empty d shell of Ca is projected on for the shares, and not for the counts.", "The d shells of Ca and Sc are wide enough to take in part of the neighbours' states, so their weight in the filled states and at the Fermi level can be too high."], "structure": {"cell": {"a": 4.02, "b": 7.146, "c": 13.491}, "sites": [["Ca", "2a", 0, 0, 0], ["Sc", "4j", 0.5, 0, 0.3771], ["Pd", "8l", 0, 0.2986, 0.3251], ["Ge", "4h", 0, 0.1756, 0.5], ["Ge", "4i", 0, 0, 0.225]], "relaxed_in": "r²SCAN", "starting_structure": "a calculated one, made by putting other elements into a structure from the Materials Project or the Crystallography Open Database and relaxing it with the learned potential PET-OMat"}, "values": {"filled_shells": {"Sc 3d": {"electrons_per_atom": 1.8, "centre_eV": -2.18, "lower_mark_eV": -6.7, "upper_mark_eV": -0.4}, "Pd 4d": {"electrons_per_atom": 9.3, "centre_eV": -3.65, "lower_mark_eV": -5.2, "upper_mark_eV": -2.0}, "Ge 4s": {"electrons_per_atom": 1.4, "centre_eV": -9.04, "lower_mark_eV": -10.6, "upper_mark_eV": -3.5}, "Ge 4p": {"electrons_per_atom": 3.2, "centre_eV": -3.18, "lower_mark_eV": -5.8, "upper_mark_eV": -0.7}}, "states_at_the_fermi_level_per_eV_per_atom": 0.3, "mean_states_per_eV_per_atom_in_ranges_from_the_fermi_level": {"−1.5 to 0 eV": 0.47, "−0.3 to 0 eV": 0.33, "0 to 0.3 eV": 0.35, "0 to 1.5 eV": 0.37}, "shares_at_the_fermi_level_percent": {"Ge 4p": 39, "Sc 3d": 26, "Pd 4d": 21, "Ca 3d": 6, "Ge 4s": 2, "the rest": 6}, "states_at_the_fermi_level_per_eV_per_atom_of_its_element": {"Ca 3d": 0.2, "Sc 3d": 0.42, "Pd 4d": 0.17, "Ge 4s": 0.012, "Ge 4p": 0.32}}, "ground_state": {"method": "r²SCAN", "program": "our DFT code", "energy_above_hull_meV_per_atom": 0, "magnetic_order": "none"}, "notes_on_the_results": {"notes": ["Within 1.5 eV of the Fermi level the density of states, per eV and atom and averaged over about 0.1 eV, is highest (0.66) at the lower end of that range. Within 1.5 eV of the Fermi level it is lowest (0.26) at +0.95 eV."]}, "run_times": {"this_property": ["Our DFT code, r²SCAN single point with density of states, 2 runs (11 atoms, 9×9×9 k-mesh, 17×17×17 k-mesh for the density of states): 42 to 74 s each on 16 vCPUs (AMD EPYC).", "Of these, the runs added for the analysis of the shells (methods run: r²SCAN) used 20 vCPU-minutes.", "Of these, the runs added for the analysis of the Fermi level (methods run: r²SCAN) used 11 vCPU-minutes.", "A calculation may also rest on runs that weren't added for it."]}}